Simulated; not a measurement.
{"formula": "CuTaO3", "space_group": "R-3", "property": "relaxed structure and formation energy", "method": {"name": "r²SCAN", "program": "dft", "known_error": "On oxides and halides in our tests, it missed measured formation enthalpies by 0.07 eV per atom and volumes by 1% on average. Its competing phases and elements may have used any of our builds. Put on one zero, their energies agreed within 0.13 meV per atom in nine of ten, but about one magnetic run in fifty ended in another state."}, "notes": ["The values with spin–orbit coupling rest on a further run, with no atom moved. All the others leave it out.", "The hull is built from a list of measured and predicted phases of these elements, in the same method. Most of those were relaxed by a learned potential and then loosely by DFT, which in a few left the potential's cell as it was.", "In our tests the cohesive energies of 22 transition metals missed by 0.4 eV per atom on average, and a compound carries its elements' errors in proportion.", "The formation energy is relative to fcc Cu, bcc Ta and O₂ molecules.", "r²SCAN binds monovalent Cu in oxides too weakly against divalent Cu and the metal, by about 0.1 eV for each Cu atom in our test against measurement. So it makes Cu₂O unstable against CuO and Cu, though the real one is stable.", "r²SCAN puts Cu's and Ag's filled d levels too high, so such a compound's gap is typically 0.8 to 1.5 eV too narrow, and can close."], "caution": "Some of these results are doubtful; see the notes after them.", "structure": {"cell": {"a": 5.281, "c": 14.358}, "sites": [["Cu", "6c", 0, 0, 0.12], ["Ta", "6c", 0, 0, 0.3475], ["O", "18f", 0.012, 0.3749, 0.9242]], "relaxed_in": "r²SCAN", "before_relaxation": {"source": "a calculated one from the Open Quantum Materials Database", "space_group": "R-3", "cell": {"a": 5.259, "c": 14.181}, "sites": [["Cu", "6c", 0, 0, 0.1282], ["Ta", "6c", 0, 0, 0.3484], ["O", "18f", 0.014, 0.3741, 0.9227]]}}, "values": {"formation_energy_eV_per_atom": -2.171, "energy_above_hull_meV_per_atom": 146, "cohesive_energy_eV_per_atom": 6.25, "band_gap_eV": 1.67, "gap_is_direct": false, "least_direct_gap_eV": 1.68, "density_g_per_cm3": 8.4, "volume_Å3_per_atom": 11.56, "magnetic_order": "none", "formation_energy_with_spin_orbit_eV_per_atom": -2.168, "band_gap_with_spin_orbit_eV": 1.63, "least_direct_gap_with_spin_orbit_eV": 1.63, "dimensions_of_bonding": 3, "is_polar": false, "nearest_neighbours_Å": {"Ta–O": 1.94, "Cu–O": 2.05}, "neighbours": {"Cu": "6 O (3 at 2.05 and 3 at 2.56 Å) [CuO₆ octahedron, uneven bonds, angles 67 to 111°]", "Ta": "6 O (3 at 1.94 and 3 at 2.08 Å) [TaO₆ octahedron, angles 80 to 101°]", "O": "2 Ta at 1.94 and 2.08 Å and 2 Cu at 2.05 and 2.56 Å"}, "shortest_distances_of_other_pairs_Å": {"Ta–Ta": 3.08, "Cu–Ta": 3.27, "Cu–Cu": 3.33}, "lowest_mixture_of_other_formulas": [{"formula": "Ta2O5", "space_group": "C2/c", "share_of_atoms": 0.7, "formation_energy_eV_per_atom": -3.09, "structure_is_by_analogy": true}, {"formula": "CuO", "space_group": "C2/c", "share_of_atoms": 0.2, "formation_energy_eV_per_atom": -0.771, "structure_is_from": "the Materials Project"}, {"formula": "Cu", "share_of_atoms": 0.1}], "energy_above_that_mixture_meV_per_atom": 146}, "measured": ["Measured on CuTaO3 (R-3c): band gap 2.23 eV (powder, diffuse reflectance)."], "notes_on_the_results": {"notes": ["DFT reaches this structure both by itself and after a learned potential has taken the relaxation's first steps. No distortion of lower symmetry was looked for, except any that an order of spins or orbitals brings, so the crystal may be unstable against one.", "In a separate calculation of its elastic constants at 0 K, a strain lowered the structure's energy, so it came out mechanically unstable. These values are for it undistorted.", "Through its 6 O, Cu shares a face with 1 Ta, edges with 3 Cu, and corners with 9 Ta. Through its 6 O, Ta shares a face with 1 Cu, edges with 3 Ta, and corners with 9 Cu.", "Another structure of this formula, one from the Materials Project in space group C2/m, lies 104 meV per atom below the crystal. That structure has a formation energy of −2.276 eV per atom and 13.8 Å³ per atom, and is listed with 20 atoms in its primitive cell. On its own mesh of k-points, that structure's gap is 1.8 eV in r²SCAN.", "No moments survive from a start with parallel spins.", "The band gap is indirect, from a point near k = (0.16, 0.36, 0.61) to a point near k = (0.07, 0.41, 0.32). At their nearest, the two edges' k-points lie 0.17 Å⁻¹ apart. The least direct gap lies at a point near k = (0.09, 0.4, 0.4). Here k is in the reciprocal axes of the conventional cell."]}, "run_times": {"relaxation_and_ground_state": ["The learned potential PET-MAD, first guess at the structure, which DFT may not use (10 atoms): 12 s on 4 vCPUs (Intel Xeon).", "r²SCAN single point, 4 runs (10 atoms): from 7 s (4×4×4 k-mesh) to 10 s (7×7×7 k-mesh) on 4 vCPUs (AMD EPYC), summing to 35 s.", "r²SCAN relaxation, 2 runs (10 atoms): 9 s (4×4×4 k-mesh, 5 steps) and 13 s (98 k-points, 8 steps) on 4 vCPUs (AMD EPYC).", "r²SCAN single point with band energies, 3 runs (10 atoms, 98 k-points): from 8 s (bands at 31 k-points) to 13 s (bands at 92 k-points) on 4 vCPUs (AMD EPYC), summing to 31 s.", "r²SCAN+SOC single point with band energies (10 atoms, 4×4×4 k-mesh, bands at 12 k-points): 13 s on 4 vCPUs (AMD EPYC).", "Together these used 7.5 vCPU-minutes."]}}